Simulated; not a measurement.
{"formula": "Pt2SnO6", "space_group": "C2/m", "property": "dielectric response", "method": {"name": "r²SCAN perturbation theory for the field, and r²SCAN+rVV10 finite displacements for the vibrations, at 0 K", "program": "dft", "known_error": "In our tests against measurements, in r²SCAN, electronic permittivities over 5, in transition metals' compounds, were typically 16% too high (12 crystals), and static ones under 20 in those compounds were 13% off (10, mostly measured at room temperature)."}, "notes": ["The indices and the reflectance, at normal incidence, hold well below the gap and above the vibrations, and the polarisability is by Clausius and Mossotti's relation. A single permittivity is a mean over directions, and the single index and the reflectance follow from the mean electronic permittivity. The principal indices are listed lowest first, and the birefringence is their spread.", "Tensors have x along a and y in the plane of a and b, and a Born tensor is that of the atom at its site's listed position, with a row for each direction of the field. An element's sites are numbered in the structure's order.", "The listed frequencies are harmonic, at Γ and transverse, with each degenerate set given once. Stability away from Γ wasn't calculated.", "The values leave out spin–orbit coupling.", "The remaining notes are on the crystal's structure and ground state.", "In our tests on compounds of Rh, Ir, Pd, Pt or Au with oxygen or a halogen, the gap in r²SCAN+rVV10 was typically 30 to 50% narrower than HSE06's, which may itself be too wide."], "values": {"static_permittivity": 9.57, "electronic_permittivity": 6.06, "ionic_permittivity": 3.51, "refractive_index": 2.46, "principal_refractive_indices": [1.838, 2.66, 2.777], "birefringence": 0.939, "reflectance_below_the_gap": 0.178, "electronic_polarisability_Å3_per_formula_unit": 16.2, "static_permittivity_tensor": [[8.92, 0, 3.4], [0, 12.1, 0], [3.4, 0, 7.71]], "electronic_permittivity_tensor": [[5.4, 0, 1.84], [0, 7.71, 0], [1.84, 0, 5.06]], "born_charges_e": [{"site": "Pt", "mean": 2.94, "tensor": [[2.41, 0, 1.11], [0, 4.5, 0], [1.18, 0, 1.9]]}, {"site": "Sn", "mean": 4.21, "tensor": [[3.93, 0, 1.9], [0, 4.33, 0], [1.63, 0, 4.37]]}, {"site": "O1", "mean": -1.65, "tensor": [[-0.9, 0, -0.62], [0, -2.65, 0], [-0.38, 0, -1.4]]}, {"site": "O2", "mean": -1.56, "tensor": [[-1.27, 0, -0.52], [0, -2.36, 0], [-0.64, 0, -1.06]]}, {"site": "O3", "mean": -1.83, "tensor": [[-2.2, 0, -0.92], [0, -1.66, 0], [-0.98, 0, -1.62]]}], "infrared_active_frequencies_cm-1": [76, 151, 242, 421, 494, 496, 521, 535, 561, 564, 579, 606], "permittivity_that_each_adds": [0.38, 0.23, 0.3, 0.14, 0.49, 0.22, 0.63, 0.98, 0.04, 0.02, 0.05, 0.03], "other_optical_frequencies_cm-1": [111, 155, 224, 460, 478, 515, 526, 542, 561, 562, 574, 590], "highest_polar_longitudinal_frequency_cm-1": 644}, "structure": {"cell": {"a": 12.331, "b": 3.149, "c": 5.572, "beta": 92}, "sites": [["Pt", "4i", 0.3331, 0, 0.6625], ["Sn", "2a", 0, 0, 0], ["O", "4i", 0.1658, 0, 0.1089], ["O", "4i", 0.1727, 0, 0.57], ["O", "4i", 0.4928, 0, 0.7556]], "relaxed_in": "r²SCAN+rVV10", "starting_structure": "a calculated one from the Alexandria database"}, "ground_state": {"method": "r²SCAN+rVV10", "program": "dft", "energy_above_hull_meV_per_atom": 116, "magnetic_order": "none"}, "notes_on_the_results": {"notes": ["Light that passes straight through the layers has indices of 2.660 and 2.777, which differ by 0.117.", "For a field straight across the layers the static permittivity is 4.88. Of the 3.51 that the ions add to the mean permittivity, 0.98 comes from the vibration at 535 cm⁻¹ (kinetic energy 86% O and 14% Pt), 0.63 from that at 521 cm⁻¹ (89% O and 11% Pt) and 0.49 from that at 494 cm⁻¹ (88% O and 11% Sn). The lowest vibration that adds 0.1 or more is at 76 cm⁻¹ (64% Sn, 21% Pt and 15% O), and adds 0.38. The polar vibrations' mean frequency, weighted by what each adds and taken over inverse squares, is 197 cm⁻¹.", "The lowest optical vibration's kinetic energy is 64% Sn, 21% Pt and 15% O, and the highest one's 95% O.", "The structure's symmetry forbids piezoelectricity."]}, "run_times": {"this_property": ["r²SCAN+rVV10 finite-difference Γ-point phonons with their ground state (9 atoms, 162 k-points): 49 s on 16 vCPUs (Intel Xeon).", "r²SCAN DFPT permittivity and Born charges with their ground state (9 atoms, 162 k-points, further k-points of its own for the field's response): 10 s on 16 vCPUs (AMD EPYC).", "Together these used 16 vCPU-minutes."]}}